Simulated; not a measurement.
{"formula": "YNiSiC", "space_group": "P4/nmm", "property": "orbital make-up of the electronic states", "method": {"name": "r²SCAN, with Löwdin's projections of the states", "program": "our DFT code", "known_error": "In our tests on 61 crystals, our DFT code and VASP agreed within 0.05 eV on a centre and 1 point on a share nine times in ten, but another choice of orbitals often changes a share by 10 to 60% of itself, and typically moves a centre by 0.1 eV, or by 0.3 for an early metal's d and 0.7 for a metal's p."}, "notes": ["Our DFT code projects the states on free atoms' orbitals, made orthogonal by Löwdin's method, and our own script averages over energy, so counts and shares are approximate.", "A shell's centre is the mean energy of the middle 80% of its filled states, over all its element's atoms, and its marks are the means around their 10% and 90% points. Its count includes its share of the bonds, so a formally empty shell has one too.", "Energies are from the Fermi level, and states are counted down to −12 eV, or −17 for Y 4d, Si 3p and C 2p. A shell may have gaps between its marks, so its centre is a mean and needn't be a level. Weight in a distant band can pull a mark far out, and the centre too.", "Densities of states are of both spins, and are converged to about 5%, except beside narrow peaks and in dips. Those at the Fermi level are averaged over about 0.1 eV, so beside a steep edge they take in its tail.", "The rest of the states lies in shells that aren't named, such as most elements' outer s, or in no orbital, as between the atoms. Most metals' empty p shells aren't projected on, so their neighbours' counts and shares take in part of that weight.", "The d shell of Y is wide enough to take in part of the neighbours' states, so its weight in the filled states and at the Fermi level can be too high."], "structure": {"origin_choice": 2, "cell": {"a": 3.647, "c": 8.647}, "sites": [["Y", "2c", 0.25, 0.25, 0.3559], ["Ni", "2a", 0.75, 0.25, 0], ["Si", "2c", 0.25, 0.25, 0.8406], ["C", "2c", 0.25, 0.25, 0.6339]], "relaxed_in": "r²SCAN", "starting_structure": "a calculated one from the Alexandria database"}, "values": {"filled_shells": {"Y 4d": {"electrons_per_atom": 1.9, "centre_eV": null, "lower_mark_eV": null, "upper_mark_eV": -0.8}, "Ni 3d": {"electrons_per_atom": 8.9, "centre_eV": -2.4, "lower_mark_eV": -4.0, "upper_mark_eV": -1.2}, "Si 3p": {"electrons_per_atom": 2.8, "centre_eV": null, "lower_mark_eV": null, "upper_mark_eV": -1.5}, "C 2p": {"electrons_per_atom": 3.4, "centre_eV": -2.49, "lower_mark_eV": -5.1, "upper_mark_eV": -1.0}}, "states_at_the_fermi_level_per_eV_per_atom": 0.36, "mean_states_per_eV_per_atom_in_ranges_from_the_fermi_level": {"−1.5 to 0 eV": 0.46, "−0.3 to 0 eV": 0.43, "0 to 0.3 eV": 0.3, "0 to 1.5 eV": 0.29}, "shares_at_the_fermi_level_percent": {"Ni 3d": 36, "Si 3p": 19, "Y 4d": 19, "C 2p": 14, "the rest": 11}, "states_at_the_fermi_level_per_eV_per_atom_of_its_element": {"Y 4d": 0.27, "Ni 3d": 0.52, "Si 3p": 0.28, "C 2p": 0.2}}, "ground_state": {"method": "r²SCAN", "program": "our DFT code", "energy_above_hull_meV_per_atom": 63, "magnetic_order": "none"}, "notes_on_the_results": {"notes": ["Part of Y 4d lies far down, among the s bands, which pull its lower mark down to −9.8 eV, and can pull its centre too, which comes out at −3.19 eV, so neither is given as a value.", "Part of Si 3p lies far down, among the s bands, which pull its lower mark down to −8.5 eV, and can pull its centre too, which comes out at −4.28 eV, so neither is given as a value.", "Within 1.5 eV of the Fermi level the density of states, per eV and atom and averaged over about 0.1 eV, is highest (1.31) at the lower end of that range. Within 1.5 eV of the Fermi level it is lowest (0.20) at +0.65 eV."]}, "run_times": {"this_property": ["Our DFT code, r²SCAN single point with density of states (8 atoms, 400 k-points, 2,592-point k-mesh for the density of states): 7 s on 16 vCPUs (AMD EPYC)."]}}